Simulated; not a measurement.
{"formula": "MnFeSi2O6", "space_group": "C2/c", "property": "altermagnetism and spin splitting", "method": {"name": "r²SCAN+U (U = 1.7 eV on Mn and 2.5 eV on Fe)", "program": "dft", "known_error": "Its classing of a given order agreed with a second analysis for all 137 antiferromagnets in our tests, so it is as sure as the calculated order and structure."}, "notes": ["In the calculated order, spins are opposed in all of the Fe–Mn pairs at 3.00 Å and in all of the Mn–Mn pairs at 3.26 Å. The real crystal's pattern can be another.", "The remaining notes are on the crystal's structure and ground state.", "In our tests on oxides, the gap in r²SCAN with a U missed measured ones by 0.5 eV on average, and was about as often too wide as too narrow.", "r²SCAN+U can choose the wrong magnetic order, or give one to a crystal that really has none."], "caution": "The crystal's structure or ground state is in some doubt; see the notes after the results.", "values": {"is_altermagnet": false, "largest_spin_moment_within_a_sphere_μB": 4.23}, "structure": {"cell": {"a": 9.852, "b": 9.311, "c": 5.318, "beta": 109.41}, "sites": [["Mn", "4e", 0, 0.1013, 0.25], ["Fe", "4e", 0, 0.7487, 0.25], ["Si", "8f", 0.1992, 0.4157, 0.2313], ["O", "8f", 0.1213, 0.2646, 0.1258], ["O", "8f", 0.1261, 0.0875, 0.6613], ["O", "8f", 0.1464, 0.5265, 0.9754]], "relaxed_in": "r²SCAN+U (U = 1.7 eV on Mn and 2.5 eV on Fe)", "starting_structure": "a calculated one from the Alexandria database"}, "ground_state": {"method": "r²SCAN+U", "program": "dft", "energy_above_hull_meV_per_atom": 3, "magnetic_order": "antiferromagnetic"}, "notes_on_the_results": {"notes": ["It isn't an altermagnet, since an inversion takes one spin's atoms to the other's, which makes the two spins' bands the same at every k-point. None of the orders that were searched is one.", "The remaining notes are on the crystal's structure and ground state.", "The crystal's relaxation moved far from the starting structure."]}}